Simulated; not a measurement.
{"formula": "V6O5F19", "space_group": "P1", "property": "altermagnetism and spin splitting", "method": {"name": "r²SCAN+U+rVV10 (U = 1 eV on V)", "program": "dft", "known_error": "Its classing of a given order agreed with a second analysis for all 137 antiferromagnets in our tests, so it is as sure as the calculated order and structure."}, "notes": ["The remaining notes are on the crystal's structure and ground state.", "In our tests on five chlorides and bromides, the gap in r²SCAN with a U was up to 1.5 eV too narrow. We have tested no fluoride, whose gap may be several eV too narrow.", "r²SCAN+U+rVV10 can choose the wrong magnetic order, or give one to a crystal that really has none.", "A U can give moments to a compound with one d electron that really has none, as it does the metal SrVO₃, and VO₂, whose ions really pair."], "caution": "The crystal's structure or ground state is in some doubt; see the notes after the results.", "values": {"is_altermagnet": false, "largest_spin_moment_within_a_sphere_μB": 0.74}, "structure": {"cell": {"a": 5.007, "b": 5.42, "c": 13.782, "alpha": 81.55, "beta": 89.82, "gamma": 88.21}, "sites": [["V", "1a", 0, 0, 0], ["V", "1a", 0.0191, 0.6458, 0.6656], ["V", "1a", 0.4177, 0.7084, 0.3292], ["V", "1a", 0.4635, 0.4941, 0.001], ["V", "1a", 0.5025, 0.1129, 0.6732], ["V", "1a", 0.9305, 0.1926, 0.3438], ["O", "1a", 0.1703, 0.2457, 0.9712], ["O", "1a", 0.1835, 0.8944, 0.6381], ["O", "1a", 0.1774, 0.5584, 0.2975], ["O", "1a", 0.2846, 0.7458, 0.97], ["O", "1a", 0.7756, 0.9461, 0.3757], ["F", "1a", 0.0935, 0.5513, 0.7883], ["F", "1a", 0.0961, 0.239, 0.4503], ["F", "1a", 0.0969, 0.888, 0.1195], ["F", "1a", 0.2556, 0.0399, 0.3024], ["F", "1a", 0.2931, 0.4172, 0.6361], ["F", "1a", 0.3527, 0.0658, 0.7872], ["F", "1a", 0.356, 0.3914, 0.1193], ["F", "1a", 0.3556, 0.7256, 0.4523], ["F", "1a", 0.5857, 0.1072, 0.5517], ["F", "1a", 0.586, 0.4303, 0.889], ["F", "1a", 0.6045, 0.7788, 0.2228], ["F", "1a", 0.6889, 0.1206, 0.0397], ["F", "1a", 0.6999, 0.7953, 0.7069], ["F", "1a", 0.6601, 0.4334, 0.3716], ["F", "1a", 0.765, 0.6124, 0.0382], ["F", "1a", 0.7876, 0.2823, 0.7042], ["F", "1a", 0.8589, 0.6111, 0.5573], ["F", "1a", 0.8651, 0.9407, 0.89], ["F", "1a", 0.8501, 0.2766, 0.2209]], "relaxed_in": "r²SCAN+U+rVV10 (U = 1 eV on V)", "starting_structure": "a calculated one from the Materials Project"}, "ground_state": {"method": "r²SCAN+U+rVV10", "program": "dft", "energy_above_hull_meV_per_atom": 25, "magnetic_order": "antiferromagnetic"}, "notes_on_the_results": {"notes": ["In the calculated order, spins are parallel out to 5.01 Å, and opposed in all of the V5–V5 pairs at 5.42 Å and in all at 7.26 Å. An element's sites are numbered as they come in the structure. The real crystal's pattern can be another.", "It isn't an altermagnet, since a translation takes one spin's atoms to the other's, which makes the two spins' bands the same at every k-point. None of the orders that were searched is one.", "The remaining notes are on the crystal's structure and ground state.", "The crystal's relaxation moved far from the starting structure.", "Started from a learned potential's guess instead, DFT relaxes the crystal into another form, with space group P1 and 11.94 Å³ per atom, which is 7 meV per atom lower.", "Another structure of this formula, one from the Materials Project in space group P1 too but with its atoms arranged differently, lies 10 meV per atom below the crystal."]}}